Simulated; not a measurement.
{"formula": "Ca2Co2RhIr2B4", "space_group": "Fmmm", "property": "electric field gradients and quadrupole couplings", "method": {"name": "r²SCAN", "program": "dft", "known_error": "These runs use's own PAW data, which differ from the ground state's."}, "notes": ["The gradients are for atoms at rest. Vzz is the tensor's principal value of largest size. A coupling is the size of eQVzz/h, for the isotope's tabulated quadrupole moment Q (Stone, IAEA, INDC(NDS)-0833, 2021).", "Spin–orbit coupling is left out, which can move the gradients at and beside Ir. In our tests it moved some heavy elements' by next to nothing, and Bi's in Bi₂Se₃ by over half.", "The remaining notes are on the crystal's structure and ground state.", "r²SCAN puts the magnetic metals Cr, Fe and Co too low in energy beside many of their compounds, so one that has been made can seem unstable, most of all where that element is among its competing phases."], "caution": "Some of these results are doubtful; see the notes after them.", "structure": {"cell": {"a": 5.371, "b": 9.786, "c": 10.927}, "sites": [["Ca", "8i", 0, 0, 0.3563], ["Co", "8e", 0.25, 0.25, 0], ["Rh", "4a", 0, 0, 0], ["Ir", "8f", 0.25, 0.25, 0.25], ["B", "16m", 0, 0.1678, 0.1233]], "relaxed_in": "r²SCAN", "starting_structure": "a calculated one from the Open Quantum Materials Database"}, "values": {"sites": {"Ca": {"Vzz_1e21_V_per_m2": 3.3, "asymmetry": 0.87, "isotope": "43Ca", "quadrupole_coupling_size_MHz": 3.26, "highest_NQR_line_MHz": 0.641}, "Co": {"Vzz_1e21_V_per_m2": 2.48, "asymmetry": 0.64, "isotope": "59Co", "quadrupole_coupling_size_MHz": 25.2, "highest_NQR_line_MHz": 5.16}, "Rh": {"Vzz_1e21_V_per_m2": 8.52, "asymmetry": 0.3}, "Ir": {"Vzz_1e21_V_per_m2": 38.6, "asymmetry": 0.38, "Vzz_axis": "along b", "isotope": "191Ir", "quadrupole_coupling_size_MHz": 762, "highest_NQR_line_MHz": 390}, "B": {"Vzz_1e21_V_per_m2": 0.9, "asymmetry": 0.28, "isotope": "11B", "quadrupole_coupling_size_MHz": 0.884, "highest_NQR_line_MHz": 0.448}}}, "ground_state": {"method": "r²SCAN", "program": "dft", "energy_above_hull_meV_per_atom": 56, "magnetic_order": "none"}, "notes_on_the_results": {"notes": ["By Löwdin's projections in the DFT code, Ir's d orbitals hold 7.86 electrons, and dxy + dx²−y² − (dxz + dyz)/2 − dz² is −0.37, with z along the axis of Vzz. These counts move charge from anions to cations, so they compare only between sites with like neighbours, and to about 0.03 electron. A positive imbalance makes Vzz more positive, but uneven p orbitals, which aren't counted, often outweigh it.", "The gradient at Ir is less sure than the known error says.", "At Ca, Co, Rh and B, a coarser mesh of k-points may change the gradient by up to a quarter, or by 0.04 × 10²¹ V/m² where it is small.", "Where the asymmetry is near 1, Vzz's sign and axis say little."]}, "run_times": {"this_property": ["r²SCAN single point with electric field gradients (11 atoms, 1,372 k-points): 1.7 min on 4 vCPUs (Intel Xeon).", "r²SCAN single point with electric field gradients on a coarser k-mesh as a check (11 atoms, 9×9×9 k-mesh): 26 s on 4 vCPUs (Intel Xeon).", "r²SCAN single point (11 atoms, 9×9×9 k-mesh): 9 s on 16 vCPUs (AMD EPYC).", "Together these used 11 vCPU-minutes."]}}